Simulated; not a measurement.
{"formula": "AgCu2PdF8", "space_group": "C2/m", "property": "electronic permittivity and Born charges", "method": {"name": "HSE06 perturbation theory, with the ions held, on the structure from r²SCAN, in its magnetic order", "program": "dft", "known_error": "In our tests of HSE06 on 15 magnetic insulators, beside four in which it gave no value or didn't finish, the electronic permittivity was typically 6% from the measured one, and no crystal's mean error was much over 10%, except in two compounds of Eu, whose values were 20 and 51% too high, but no tested crystal had a moment on a 4d or 5d metal."}, "notes": ["HSE06, or a U, can also open a gap in a crystal that is really a metal, and an insulator's response then doesn't apply to it.", "The indices and the reflectance, at normal incidence, hold well below the gap and above the vibrations, and the polarisability is by Clausius and Mossotti's relation. A single permittivity is a mean over directions, and the single index and the reflectance follow from the mean electronic permittivity. The principal indices are listed lowest first, and the birefringence is their spread.", "Tensors have x along a and y in the plane of a and b, and a Born tensor is that of the atom at its site's listed position, with a row for each direction of the field. An element's sites are numbered in the structure's order.", "The structure's stability wasn't tested in HSE06.", "The remaining notes are on the crystal's structure and ground state.", "Without a U, r²SCAN can turn an insulating oxide or halide with moments into a metal.", "r²SCAN can give a metal moments that are too large, or that the real one lacks, and can choose the wrong order."], "caution": "Some of these results are doubtful; see the notes after them.", "structure": {"cell": {"a": 6.833, "b": 6.727, "c": 6.734, "beta": 95.79}, "sites": [["Ag", "2a", 0, 0, 0], ["Cu", "4i", 0.5032, 0, 0.747], ["Pd", "2c", 0, 0, 0.5], ["F", "4i", 0.3084, 0, 0.5191], ["F", "4i", 0.3158, 0, 0.0148], ["F", "8j", 0.0076, 0.2191, 0.7323]], "relaxed_in": "r²SCAN", "starting_structure": "a calculated one from the Alexandria database"}, "values": {"electronic_permittivity": 3.99, "refractive_index": 2.0, "principal_refractive_indices": [1.767, 2.003, 2.203], "birefringence": 0.436, "reflectance_below_the_gap": 0.111, "electronic_polarisability_Å3_per_formula_unit": 18.4, "electronic_permittivity_tensor": [[4.34, 0, -0.41], [0, 3.12, 0], [-0.41, 0, 4.52]], "born_charges_e": [{"site": "Ag", "mean": 2.43, "tensor": [[3.15, 0, 0.19], [0, 1.93, 0], [-0.03, 0, 2.2]]}, {"site": "Cu", "mean": 2.3, "tensor": [[2.16, 0, 0.5], [0, 2.62, 0], [0.15, 0, 2.12]]}, {"site": "Pd", "mean": 2.35, "tensor": [[2.48, 0, 0.01], [0, 2.19, 0], [0.01, 0, 2.37]]}, {"site": "F1", "mean": -1.21, "tensor": [[-1.78, 0, -0.06], [0, -0.62, 0], [-0.1, 0, -1.23]]}, {"site": "F2", "mean": -1.18, "tensor": [[-2.13, 0, -0.64], [0, -0.56, 0], [-0.23, 0, -0.85]]}, {"site": "F3", "mean": -1.15, "tensor": [[-0.53, 0.02, 0.05], [0.01, -1.75, -0.11], [0.09, -0.11, -1.16]]}]}, "ground_state": {"method": "r²SCAN", "program": "dft", "energy_above_hull_meV_per_atom": 40, "magnetic_order": "ferrimagnetic", "kind_of_order_is_decided_in_this_method": false}, "notes_on_the_results": {"notes": ["The crystal has no gap in r²SCAN, and a separate run found one of 0.37 eV in HSE06.", "Where the gap without exact exchange is narrow or closed, as it is here, HSE06's electronic permittivity can be far off.", "The remaining notes are on the crystal's structure and ground state.", "The magnetic order is undecided, since the runs disagree on how the lowest states rank.", "The ground state's Fermi level lies about 0.4 eV below a gap of about 0.6 eV, with 1 hole between them for every 12 atoms."]}, "run_times": {"this_property": ["HSE06 single point (12 atoms, 64 k-points, spin-polarised): 46 s on 16 vCPUs (Intel Xeon).", "HSE06 DFPT permittivity and Born charges with their ground state (12 atoms, 64 k-points, further k-points of its own for the field's response, spin-polarised): 17 min on 32 vCPUs (Intel Xeon).", "Together these used 9.2 vCPU-hours."]}}